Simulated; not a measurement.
{"formula": "CsRbSiTeS2", "space_group": "C2/m", "property": "spin–orbit splittings at the band edges", "method": {"name": "r²SCAN with spin–orbit coupling", "program": "dft", "known_error": "In our tests on 11 semiconductors with no atom heavier than tellurium, r²SCAN's split-off energies were typically 5% under the measured ones (in Carrier and Wei, arXiv:cond-mat/0403409), while its gaps are usually too narrow, and its spin splittings have had only one test against measurement (Sakano et al., arXiv:1205.3005)."}, "notes": ["The bands, and so the gap, were made self-consistent with spin–orbit coupling, with no atom moved.", "The crystal has an inversion, which with time reversal keeps every level twofold, so no band's spins are split.", "Coordinates of k are in the reciprocal axes of the conventional cell.", "The remaining notes are on the crystal's structure and ground state.", "The gap in r²SCAN+rVV10 is typically 20 to 30% too narrow, by our tests."], "structure": {"cell": {"a": 13.951, "b": 7.194, "c": 10.265, "beta": 126.88}, "sites": [["Cs", "4i", 0.2299, 0, 0.8469], ["Rb", "4i", 0.4306, 0, 0.6376], ["Si", "4i", 0.1142, 0, 0.1718], ["Te", "4i", 0.1059, 0, 0.4044], ["S", "4g", 0, 0.2249, 0], ["S", "4i", 0.284, 0, 0.2287]], "relaxed_in": "r²SCAN+rVV10", "starting_structure": "a calculated one from the Open Quantum Materials Database"}, "values": {"r²SCAN_gap_without_the_coupling_eV": 2.41, "r²SCAN_gap_with_the_coupling_eV": 2.35, "valence_top_at": "zone-boundary point k = (1, 0, 0)", "conduction_bottom_at": "zone-boundary point k = (1, 0, −0.5)", "valence_spin_splitting_meV": 0, "valence_spin_splitting_coefficient_α_eV_Å": 0, "conduction_spin_splitting_meV": 0, "conduction_spin_splitting_coefficient_α_eV_Å": 0}, "ground_state": {"method": "r²SCAN+rVV10", "program": "dft", "energy_above_hull_meV_per_atom": 7, "magnetic_order": "none"}, "notes_on_the_results": {"notes": ["Without the coupling, the valence edge at the zone-boundary point k = (1, 0, 0) has three levels within 573 meV. With it, the second pair of levels there lies 418 meV lower than the first, and the third 704 meV lower. The closest fit to one threefold level has a split-off energy of 323 meV. That doesn't count as a value, since levels so far apart may be unrelated, and fit by chance.", "Without the coupling, the conduction edge isn't a threefold level that lies clear of the other bands, so it gets no split-off energy."]}, "run_times": {"this_property": ["r²SCAN single point, 2 runs (12 atoms): 14 s (30 k-points) and 27 s (108 k-points) on 4 vCPUs (Intel Xeon).", "r²SCAN single point with band energies (12 atoms, 30 k-points, bands at 74 k-points): 12 s on 16 vCPUs (Intel Xeon).", "r²SCAN single point with band energies (12 atoms, 30 k-points, bands at 32 k-points): 26 s on 4 vCPUs (Intel Xeon).", "r²SCAN+SOC single point with band energies (12 atoms, 30 k-points, with a search for the band edges over many further k-points): 22 s on 16 vCPUs (Intel Xeon).", "Together these used 14 vCPU-minutes."]}}